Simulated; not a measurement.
{"formula": "Sc4CoPt", "space_group": "C2/c", "property": "relaxed structure and formation energy", "method": {"name": "r²SCAN", "program": "dft", "known_error": "On magnetic metals in our tests, it missed measured formation enthalpies by 0.08 eV per atom and volumes by 2% on average. Its competing phases and elements may have used any of our builds. Put on one zero, their energies agreed within 0.13 meV per atom in nine of ten, but about one magnetic run in fifty ended in another state."}, "notes": ["A learned potential took the relaxation's first steps, and DFT finished it. No distortion of lower symmetry was looked for, except any that an order of spins or orbitals brings, so the crystal may be unstable against one.", "The values with spin–orbit coupling rest on a further run, with no atom moved and the spins started along c. All the others leave it out.", "The hull is built from a list of measured and predicted phases of these elements, in the same method. Most of those were relaxed by a learned potential and then loosely by DFT, which in a few left the potential's cell as it was.", "In our tests the cohesive energies of 22 transition metals missed by 0.4 eV per atom on average, and a compound carries its elements' errors in proportion.", "The states at the Fermi level are averaged over about 0.1 eV.", "A label such as Sc1 counts that element's sites, in the structure's order.", "The formation energy is relative to hcp Sc (ferromagnetic in r²SCAN, unlike the real metal; the moments lower that metal by about 40 meV per Sc atom), ferromagnetic fcc Co (lower in r²SCAN than its usual form) and fcc Pt.", "Our list of phases has no other structure of this formula, so none was compared.", "r²SCAN puts the magnetic metals Cr, Fe and Co too low in energy beside many of their compounds, so one that has been made can seem unstable, most of all where that element is among its competing phases. In our tests, the formation energies of CoSb, Co₂P, Zr₂Co, HfCo₂, FeGe, FeSi and Cr₃Si lay about 0.1 to 0.2 eV per atom above measured ones, but those of Pt's alloys with Cr or Fe (CrPt₃, FePt, FePt₃ and Fe₃Pt) lay about as far below.", "r²SCAN can give a metal moments that are too large, or that the real one lacks, and can choose the wrong order."], "values": {"formation_energy_eV_per_atom": -0.561, "energy_above_hull_meV_per_atom": 62, "cohesive_energy_eV_per_atom": 4.98, "band_gap_eV": 0.0, "states_at_fermi_level_per_eV_per_atom": 0.8, "unenhanced_sommerfeld_coefficient_mJ_per_K2_per_mol_of_atoms": 1.9, "density_g_per_cm3": 6.02, "volume_Å3_per_atom": 19.95, "magnetic_order": "antiferromagnetic", "kind_of_order_is_decided_in_this_method": true, "net_moment_μB_per_formula_unit": 0.0, "formation_energy_with_spin_orbit_eV_per_atom": -0.56, "band_gap_with_spin_orbit_eV": 0.0, "states_at_fermi_level_with_spin_orbit_per_eV_per_atom": 0.77, "dimensions_of_bonding": 3, "is_polar": false, "nearest_neighbours_Å": {"Sc–Co": 2.6, "Sc–Pt": 2.77}, "neighbours": {"Sc1": "2 Co at 2.67 and 2.69 Å, 2 Pt at 2.77 and 2.82 Å and 8 Sc at 3.14 to 3.37 Å", "Sc2": "2 Co at 2.60 and 2.65 Å, 2 Pt at 2.77 and 2.91 Å and 9 Sc at 3.14 to 3.65 Å", "Co": "8 Sc at 2.60 to 2.69 Å and 2 Co at 2.81 Å", "Pt": "8 Sc (4 at 2.77, 2 at 2.82 and 2 at 2.91 Å)"}, "shortest_distances_of_other_pairs_Å": {"Co–Pt": 3.97}, "lowest_mixture_of_other_formulas": [{"formula": "Sc2Pt", "space_group": "Pnma", "share_of_atoms": 0.5, "formation_energy_eV_per_atom": -1.047, "structure_is_from": "the Materials Project"}, {"formula": "ScCo", "space_group": "Pm-3m", "share_of_atoms": 0.333, "formation_energy_eV_per_atom": -0.295, "structure_is_from": "the Materials Project"}, {"formula": "Sc", "share_of_atoms": 0.167}], "energy_above_that_mixture_meV_per_atom": 62}, "structure": {"cell": {"a": 8.156, "b": 12.113, "c": 5.611, "beta": 120.28}, "sites": [["Sc", "8f", 0.1229, 0.1742, 0.0917], ["Sc", "8f", 0.2052, 0.4352, 0.2914], ["Co", "4e", 0, 1.0004, 0.25], ["Pt", "4e", 0, 0.6376, 0.25]], "relaxed_in": "r²SCAN", "before_relaxation": {"source": "a calculated one from the Alexandria database", "space_group": "C2/c", "cell": {"a": 8.188, "b": 12.139, "c": 5.623, "beta": 120.5}, "sites": [["Sc", "8f", 0.122, 0.1763, 0.0915], ["Sc", "8f", 0.2074, 0.4357, 0.296], ["Co", "4e", 0, 0.9998, 0.25], ["Pt", "4e", 0, 0.6368, 0.25]]}}, "run_times": {"relaxation_and_ground_state": ["The learned potential PET-OMat, first guess at the structure, which DFT may not use (12 atoms): 12 s on 4 vCPUs (AMD EPYC).", "r²SCAN single point, 2 runs (12 atoms): 14 s (192 k-points, light settings) and 28 s (45 k-points, spin-polarised) on 4 vCPUs (AMD EPYC).", "r²SCAN single point, 17 runs (spin-polarised): from 18 s (12 atoms, 192 k-points, light settings) to 97 s (24 atoms, 112 k-points, light settings) on 16 vCPUs (AMD EPYC), summing to 14 min.", "r²SCAN relaxation, 2 runs (spin-polarised, 5 steps): 30 s (12 atoms, 175 k-points) and 74 s (24 atoms, 80 k-points) on 16 vCPUs (AMD EPYC).", "r²SCAN single point with band energies (24 atoms, 180 k-points, bands at 160 k-points, spin-polarised): 2.3 min on 16 vCPUs (AMD EPYC).", "r²SCAN single point with density of states (24 atoms, 40 k-points, 320-point k-mesh for the density of states, spin-polarised): 56 s on 16 vCPUs (AMD EPYC).", "r²SCAN+SOC single point with density of states (24 atoms, 40 k-points, 320-point k-mesh for the density of states): 3.9 min on 16 vCPUs (AMD EPYC).", "Together these used 6.3 vCPU-hours."]}}